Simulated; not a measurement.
{"formula": "K2AgIn3Se6", "space_group": "C2/c", "property": "relaxed structure and ground state", "method": {"name": "rev-vdW-DF2", "program": "VASP 6.6.1", "in_general": "The crystal is relaxed with density functional theory in VASP, a plane-wave PAW code, using rev-vdW-DF2, a nonlocal van der Waals functional, with spin. DFT starts from a learned potential's guess (PET-MAD or PET-OMat) where that lies near the starting structure, and from the starting structure too where the guess goes far. A few collinear magnetic orders are tried wherever a moment survives, and the relaxation keeps the starting symmetry unless such an order lowers it. All this is at 0 K, for perfectly ordered crystals, without zero-point energy, spin–orbit coupling or a Hubbard U. VASP gives the energies, forces and stresses, and our own optimiser moves the atoms and the cell, with the stress corrected for the finite cutoff."}, "values": {"volume_Å3_per_atom": 30.41, "density_g_per_cm3": 4.57, "formation_energy_eV_per_atom": -0.732, "band_gap_eV": 1.0, "least_direct_gap_eV": 1.0, "magnetic_order": "none"}, "structure": {"cell": {"a": 11.743, "b": 11.735, "c": 21.406, "beta": 98.24}, "sites": [["K", "8f", 0.0701, 0.1782, 0.0832], ["K", "8f", 0.1558, 0.4496, 0.4167], ["Ag", "4e", 0, 0.0636, 0.25], ["Ag", "4e", 0, 0.5667, 0.25], ["In", "8f", 0.036, 0.1842, 0.8901], ["In", "8f", 0.2125, 0.4363, 0.6104], ["In", "8f", 0.2472, 0.1858, 0.75], ["Se", "8f", 0.0412, 0.3378, 0.5371], ["Se", "8f", 0.0977, 0.4257, 0.174], ["Se", "8f", 0.1181, 0.0515, 0.6736], ["Se", "8f", 0.1389, 0.2025, 0.3267], ["Se", "8f", 0.1537, 0.0323, 0.9632], ["Se", "8f", 0.157, 0.318, 0.8269]], "relaxed_in": "rev-vdW-DF2", "starting_structure": "a calculated one from the Materials Project", "before_relaxation": {"space_group": "C2/c", "cell": {"a": 11.748, "b": 11.724, "c": 21.384, "beta": 98.1}, "sites": [["K", "8f", 0.0699, 0.1773, 0.0831], ["K", "8f", 0.1549, 0.4498, 0.4168], ["Ag", "4e", 0, 0.0625, 0.25], ["Ag", "4e", 0, 0.5653, 0.25], ["In", "8f", 0.0351, 0.1862, 0.8886], ["In", "8f", 0.2146, 0.4369, 0.6117], ["In", "8f", 0.2471, 0.186, 0.75], ["Se", "8f", 0.0483, 0.334, 0.5393], ["Se", "8f", 0.1006, 0.4261, 0.1748], ["Se", "8f", 0.1171, 0.0544, 0.6744], ["Se", "8f", 0.1397, 0.201, 0.3254], ["Se", "8f", 0.1564, 0.0385, 0.9609], ["Se", "8f", 0.1556, 0.3175, 0.8257]]}}, "notes_on_the_results": {"notes": ["Relaxed K₂AgIn₃Se₆: space group C2/c, 48 atoms in the primitive cell, 30.41 Å³ per atom, 4.57 g/cm³", "Neighbours: K1 and K2 have 7 Se at 3.30 to 3.64 Å. Ag1 and Ag2 have 4 Se at 2.66 to 2.69 Å [AgSe₄ tetrahedron, angles 104 to 119°]. In1, In2 and In3 have 4 Se at 2.60 to 2.63 Å [InSe₄ tetrahedron, angles 99 to 120°]. Se1 and Se5 have 2 In at 2.63 Å (104° apart) and 3 K at 3.30 to 3.64 Å. Se2, Se3, Se4 and Se6 have 2 In at 2.60 to 2.62 Å, 1 Ag at 2.66 to 2.69 Å and 2 K at 3.32 to 3.50 Å.", "Formation energy: −0.732 eV per atom, from bcc K (space group Im-3m), fcc Ag (space group Fm-3m), tetragonal In (space group I4/mmm) and trigonal Se (space group P3_121).", "Magnetism: no moments survive from a start with parallel spins.", "Band gap (rev-vdW-DF2): 1.00 eV, direct, at Γ."]}, "run_times": {"this_calculation": ["The learned potential PET-MAD, first guess at the structure, which DFT may not use (48 atoms): 10 s on 4 vCPUs (AMD EPYC).", "VASP, rev-vdW-DF2 single point, 3 runs (48 atoms): from 14 min (9 k-points, spin-polarised, light settings) to 63 min (32 k-points) on 32 vCPUs, summing to 1.8 h.", "The learned potential PET-OMat, finite-difference Hessian to precondition DFT's relaxation (48 atoms): 14 s on 4 vCPUs (Intel Xeon).", "VASP, rev-vdW-DF2 relaxation (48 atoms, 9 k-points, 3 steps): 36 min on 32 vCPUs (AMD EPYC).", "VASP, rev-vdW-DF2 single point with band energies (48 atoms, 16 k-points, bands at 56 k-points): 1.8 h on 32 vCPUs (AMD EPYC).", "Together these used 134 vCPU-hours."]}}